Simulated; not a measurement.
{"formula": "NaWF6", "space_group": "P-1", "property": "band gap", "method": {"name": "HSE06, without phonons or spin–orbit coupling", "program": "dft", "known_error": "In our one test on a magnet of a 4d or 5d metal HSE06's gap was about 2 eV wider than the measured one, and in 44 magnetic insulators of 3d metals it missed by 0.7 eV on average."}, "notes": ["Whether the gap is direct is judged in the zone of the magnetic cell, which is twice as large as the crystal's primitive cell and folds its bands.", "Spin–orbit coupling, which is left out, may change this gap.", "An atomic sphere holds only a third to three quarters of a 4d or 5d ion's spin.", "The remaining notes are on the crystal's structure and ground state.", "The magnetic orders were compared without spin–orbit coupling, which is strong on W, and can change which is lowest.", "r²SCAN+U+rVV10 can choose the wrong magnetic order, or give one to a crystal that really has none.", "A U can give moments to a compound with one d electron that really has none, as it does the metal SrVO₃, and VO₂, whose ions really pair.", "With a U, an order of the d orbitals can distort a crystal far more than it really does."], "caution": "The crystal's structure or ground state is in some doubt; see the notes after the results.", "values": {"band_gap_eV": 2.19, "gap_type": "indirect", "least_direct_gap_eV": 2.25, "band_gap_with_spin_orbit_eV": null, "sizes_of_the_largest_moments_within_atomic_spheres_μB": {"W": 0.43}}, "structure": {"cell": {"a": 4.664, "b": 5.037, "c": 5.281, "alpha": 100.89, "beta": 90.16, "gamma": 113.22}, "sites": [["Na", "1a", 0, 0, 0], ["W", "1h", 0.5, 0.5, 0.5], ["F", "2i", 0.1589, 0.4616, 0.2742], ["F", "2i", 0.2377, 0.2437, 0.698], ["F", "2i", 0.4778, 0.1532, 0.2621]], "relaxed_in": "r²SCAN+U+rVV10 (U = 3 eV on W)", "starting_structure": "a calculated one from the Alexandria database"}, "ground_state": {"method": "r²SCAN+U+rVV10", "program": "dft", "energy_above_hull_meV_per_atom": 0, "band_gap_eV": 2.19, "band_gap_with_spin_orbit_eV": 2.14, "magnetic_order": "antiferromagnetic"}, "notes_on_the_results": {"notes": ["HSE06 with spin–orbit coupling isn't set up here for magnets. The change that the coupling makes in r²SCAN+U+rVV10 would leave a gap of 2.15 eV, but what it does to this partly filled shell there needn't hold in HSE06.", "The remaining notes are on the crystal's structure and ground state.", "The crystal's relaxation began in space group C2/m with 8 atoms in the primitive cell, and didn't keep that symmetry.", "The gap in r²SCAN+U+rVV10 may be too narrow, but a U on Mo or W can also open a gap in a crystal that is really a metal."]}, "run_times": {"this_property": ["HSE06 single point with band energies, 2 runs (16 atoms, 32 k-points, bands at 5 k-points, spin-polarised): 59 to 68 s each on 16 vCPUs (Intel Xeon).", "PBEsol+U single point, 2 runs (16 atoms, 12 k-points, spin-polarised): 9 to 10 s each on 4 vCPUs (Intel Xeon).", "PBEsol+U search for the lowest filling of the orbitals (16 atoms, 12 k-points, spin-polarised, light settings): 57 s on 4 vCPUs (Intel Xeon).", "Together these used 39 vCPU-minutes."]}}